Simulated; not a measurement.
{"formula": "ScAlSe3", "space_group": "Ama2", "property": "piezoelectric response", "method": {"name": "r²SCAN+rVV10, from the Berry phases and stresses of strained cells, the Born charges and the vibrations at Γ, at 0 K, with the response to a field in r²SCAN", "program": "dft", "known_error": "In our tests of r²SCAN on three crystals like wurtzite, d₃₃ was 2 to 20% from the measured one, and a soft crystal's coefficients, or those whose electrons' and atoms' parts largely cancel, can be much further off."}, "notes": ["The coefficients are the independent ones of one domain, in Voigt's notation, with x along a and y in the plane of a and b. e is for a held strain, and d for a free crystal. Both change sign in the inverted crystal.", "The remaining notes are on the crystal's structure and ground state.", "The gap in r²SCAN+rVV10 is typically 20 to 30% too narrow, by our tests."], "caution": "Some of these results are doubtful; see the notes after them.", "structure": {"cell": {"a": 3.863, "b": 21.444, "c": 6.375}, "sites": [["Sc", "4b", 0.25, 0.1714, 0], ["Al", "4b", 0.25, 0.3751, 0.0724], ["Se", "4b", 0.25, 0.0747, 0.7225], ["Se", "4b", 0.25, 0.2754, 0.2504], ["Se", "4b", 0.25, 0.3865, 0.7064]], "relaxed_in": "r²SCAN+rVV10", "starting_structure": "a calculated one from the Alexandria database"}, "values": {"largest_longitudinal_e_C_per_m2": null, "largest_longitudinal_d_pC_per_N": null, "largest_shear_d_pC_per_N": null, "size_of_hydrostatic_d_pC_per_N": null, "largest_longitudinal_g_mV_m_per_N": null, "largest_thickness_coupling_k2_percent": null, "largest_shear_thickness_coupling_k2_percent": null, "largest_clamped_film_e31f_C_per_m2": null, "largest_harvesting_figure_GPa": null, "e_C_per_m2": null, "d_pC_per_N": null}, "ground_state": {"method": "r²SCAN+rVV10", "program": "dft", "energy_above_hull_meV_per_atom": 25, "magnetic_order": "none"}, "notes_on_the_results": {"notes": ["No reliable coefficients were found. With the atoms free, the lowest eigenvalue of the elastic constants, which counts a shear's constant twice, is −11.5 GPa, and still −4.0 GPa with the vibrations and strains stiffened by their likely error, so in this method the structure is mechanically unstable. The lowest eigenvalue belongs to the strain ε₄, with x along a and y in the plane of a and b. What the strained cells gave in r²SCAN+rVV10 follows. Those numbers are for a cell that is held in this shape, and don't count as results. Elastic constants, with the atoms free and no field: C₁₁ = 94.9, C₁₂ = 11.7, C₁₃ = 23.8, C₂₂ = 23.6, C₂₃ = 5.2, C₃₃ = 96.1, C₄₄ = −5.8, C₅₅ = 29.9 and C₆₆ = 13.1 GPa. Piezoelectric stress coefficients, with x along a and y in the plane of a and b: e₁₅ = 0.06, e₂₄ = −0.02, e₃₁ = 0.03, e₃₂ = 0.04 and e₃₃ = 0.01 C/m².", "The remaining notes are on the crystal's structure and ground state.", "The crystal lies 25 meV per atom above another structure of this formula, one built by analogy with a form of ScGaSe₃, in space group Pnma."]}, "run_times": {"this_property": ["r²SCAN+rVV10 finite-difference Γ-point phonons with their ground state (10 atoms, 60 k-points): 69 s on 16 vCPUs (AMD EPYC).", "r²SCAN DFPT permittivity and Born charges with their ground state (10 atoms, 60 k-points, further k-points of its own for the field's response): 31 s on 16 vCPUs (AMD EPYC).", "r²SCAN+rVV10 single point with Berry-phase polarisation, 7 runs (10 atoms, 324 k-points): 11 to 42 s each on 16 vCPUs (AMD EPYC), summing to 2.4 min.", "Together these used 65 vCPU-minutes."]}}